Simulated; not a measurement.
{"material": "amorphous SiO₂/largely crystalline HfO₂ with an oxide layer of 50% La and 50% Lu", "family": "dipole layers between amorphous silica and largely crystalline hafnia", "design": {"dopant": "La", "codopant": "Lu", "share": 50}, "added_cations_1e14_per_cm2": {"La": 3.63, "Lu": 3.63}, "method": "Learned potentials made this structure. NEP89 quenched the two films, and PET-MAD relaxed them, and then, with every mass set to 25 u, melted the middle of the stack at 5000 K, held it at 3200 K for 4.5 ps, cooled it to 1400 K in 9 ps and then to 100 K, and relaxed it. r²SCAN at 500 eV (PAW, Γ point, dipole correction) then relaxed it for up to 12 steps, towards 0.12 eV/Å. Atoms tagged 0 stayed where the potentials put them, and those tagged 2 moved as one body. The undoped stacks' and crystalline oxides' values were calculated beforehand in the DFT code, with the same PAW files. A threshold shift is the vacuum step of a blank, which is the same stack with a layer of HfO₂, less this stack's.", "check_against_measurements": "This method missed its check: for six elements, differences between mean shifts were 0.32 V off, where 0.25 was allowed and predicting no change gives 0.44. That supports a large change's direction, and not its size. The other quantities are unchecked. No measured shift was compared for Lu.", "limits": "There is no silicon channel, gate metal or fixed charge, and the layer was put at the interface by hand. The potentials have no explicit long-range electrostatics. PET-MAD's energies favour large dipoles more than r²SCAN's do, so it probably exaggerates differences between layers. The slab's free faces can set its gap. The melt's height is fixed by an assumed volume for each oxide, which the added thickness mostly repeats.", "note": "This is one small glass. Its step scatters from glass to glass by 0.6 to 1.2 V, depending on the layer, so only the mean of many is a prediction. A state's shares are as the DFT code divides it among the atoms, and another division would give other shares.", "zero_of_the_shifts": "The blank only adds HfO₂ to HfO₂, which should shift nothing, yet its vacuum step lies 0.26 ± 0.05 V from that of the stack with no layer, for an unknown cause. So the zero of these shifts is unsure by about that much, and those from the blank were mostly more negative than the measured ones.", "threshold_shift_of_all_cells_V": {"mean": -0.413, "standard_error": 0.068, "cells": 128, "mean_from_the_stack_with_no_layer": -0.148}, "r2SCAN": {"vacuum_step_hafnia_less_silica_eV": 0.794, "slab_gap_eV": 3.22, "highest_filled_state_shares": {"O": 0.95, "Si": 0.0, "Hf": 0.05, "Lu": 0.0, "La": 0.0}, "lowest_empty_state_shares": {"O": 0.64, "Si": 0.18, "Hf": 0.03, "Lu": 0.1, "La": 0.04}, "threshold_shift_V": -1.591, "largest_force_left_eV_per_angstrom": 0.057, "dopants": {"La": {"effective_coordination_number": 4.99, "oxygen_bond_angstrom": 2.401, "share_of_its_oxygens_on_Si": 0.44, "share_of_its_oxygens_on_Hf": 0.67}, "Lu": {"effective_coordination_number": 5.08, "oxygen_bond_angstrom": 2.204, "share_of_its_oxygens_on_Si": 0.42, "share_of_its_oxygens_on_Hf": 0.63}}, "Si_O_Si_bridges": 41, "oxygens_on_one_Si": 14, "O_O_bonds": 0}, "structure_from_the_learned_potentials": {"cell_angstrom": [10.5, 10.5, 29.0], "elements": "O Si O O Si O O O Si O O O Si Si O O Si O O Si Si Si O O O O O O O Si Si O O Si O Si Si O Si O O O O O O O Si O O Si O Si O Si O Si O O O Si O O O Si O O Si Si O O O O O O Hf O O Hf O Hf O Hf O O Hf O O O O O O Hf O O Hf Hf O O Hf O Hf O O O O O O Hf Hf Hf O Hf O Hf Hf O Hf O O O O Hf O O O Hf Hf O O Hf O O O Hf O O Hf O O O Hf O O O Lu Lu O O O O O O Lu La La La La O O O O Lu O O", "tags": "11101001111001111000000001101101110011010000100011111010011010010000101122212222121121212211212111112211211111222112112211221221122212111222122111111111111111111111", "positions_angstrom": [[3.063, 8.89, 11.856], [9.315, 8.749, 12.186], [5.822, 5.965, 9.225], [5.727, 4.44, 7.288], [4.632, 8.736, 11.405], [9.86, 3.636, 5.888], [4.069, 10.345, 7.627], [7.366, 7.577, 10.073], [5.468, 2.684, 17.868], [7.066, 4.009, 9.797], [5.5, 10.135, 11.311], [3.89, 1.062, 5.284], [5.192, 7.603, 6.072], [5.816, 1.173, 10.885], [0.812, 4.867, 10.066], [3.169, 5.848, 9.212], [1.544, 6.1, 9.294], [2.062, 2.992, 5.637], [9.553, 6.292, 6.046], [6.739, 4.906, 8.445], [4.602, 10.347, 6.081], [10.162, 10.208, 6.514], [0.714, 2.523, 7.824], [4.682, 3.587, 5.2], [3.867, 2.398, 7.543], [8.396, 7.422, 12.59], [3.543, 10.492, 20.17], [0.279, 1.008, 5.717], [8.791, 2.098, 9.044], [8.38, 8.536, 9.36], [3.622, 2.554, 5.923], [1.383, 7.454, 10.214], [4.951, 1.183, 18.153], [0.16, 3.463, 14.237], [6.201, 0.14, 6.249], [4.479, 6.776, 8.916], [1.778, 7.863, 11.747], [0.526, 2.049, 10.287], [4.22, 1.172, 8.569], [3.157, 1.099, 9.8], [7.399, 4.626, 5.312], [4.439, 8.884, 5.374], [8.222, 4.952, 7.759], [5.248, 6.187, 5.277], [5.659, 1.348, 9.278], [1.017, 6.368, 7.753], [5.783, 4.693, 5.695], [9.318, 7.638, 8.382], [2.222, 6.534, 12.541], [0.484, 3.567, 11.065], [2.289, 1.028, 12.412], [3.036, 1.811, 11.273], [8.782, 9.807, 13.299], [8.778, 4.847, 6.212], [7.26, 1.821, 11.249], [7.301, 9.563, 6.752], [8.658, 9.953, 5.973], [2.534, 3.37, 11.181], [5.067, 5.099, 12.023], [10.303, 7.266, 7.137], [4.672, 2.017, 11.717], [10.142, 0.188, 8.068], [4.367, 7.405, 7.442], [8.141, 2.872, 10.306], [7.586, 9.566, 8.354], [0.325, 8.695, 6.484], [10.347, 1.604, 8.835], [0.586, 2.57, 6.209], [0.737, 3.911, 12.705], [6.732, 8.081, 6.349], [9.207, 9.233, 10.615], [4.533, 7.994, 9.977], [8.786, 9.363, 21.786], [5.286, 6.64, 21.985], [1.787, 8.114, 23.371], [5.022, 8.164, 15.987], [3.528, 1.719, 23.794], [0.033, 0.278, 22.264], [5.279, 4.111, 21.788], [0.033, 5.527, 22.271], [8.31, 8.068, 18.74], [5.288, 8.114, 23.375], [3.558, 5.68, 20.176], [6.789, 5.781, 17.538], [7.034, 0.276, 22.272], [9.37, 10.357, 17.274], [7.032, 1.716, 23.8], [3.56, 9.444, 17.827], [0.036, 9.41, 23.738], [1.784, 6.64, 21.983], [0.082, 9.973, 19.994], [8.808, 10.115, 19.116], [1.783, 1.39, 21.979], [9.292, 1.698, 19.407], [8.78, 2.863, 23.376], [3.07, 7.756, 16.709], [5.542, 7.891, 12.458], [5.486, 7.787, 19.016], [5.32, 9.838, 19.414], [1.473, 3.239, 15.22], [1.781, 2.862, 23.372], [7.039, 9.41, 23.748], [1.797, 7.745, 18.474], [1.924, 6.137, 15.868], [3.536, 6.97, 23.794], [1.596, 4.128, 18.072], [7.163, 5.468, 20.13], [1.928, 9.851, 19.204], [6.822, 7.844, 17.181], [2.816, 4.377, 16.247], [0.033, 1.715, 23.796], [3.534, 5.527, 22.27], [8.785, 6.641, 21.984], [3.236, 4.851, 12.486], [8.355, 4.237, 16.594], [8.783, 1.393, 21.982], [0.206, 2.51, 18.286], [5.432, 3.653, 19.157], [3.538, 9.412, 23.746], [0.037, 6.968, 23.799], [10.102, 1.948, 14.084], [1.917, 5.848, 19.152], [5.291, 9.361, 21.79], [5.284, 1.389, 21.986], [4.598, 3.306, 16.625], [8.787, 8.114, 23.372], [7.033, 5.526, 22.273], [6.544, 9.786, 17.66], [0.105, 5.893, 20.047], [3.533, 0.276, 22.269], [7.024, 4.158, 23.749], [1.79, 9.361, 21.785], [9.74, 4.689, 14.842], [5.28, 2.864, 23.374], [7.008, 0.298, 20.088], [3.71, 1.12, 15.049], [5.328, 5.729, 19.148], [8.775, 4.113, 21.791], [7.038, 6.966, 23.8], [1.781, 4.111, 21.789], [8.853, 6.157, 19.129], [0.026, 4.158, 23.745], [3.529, 4.161, 23.746], [6.346, 0.246, 14.736], [7.682, 3.038, 19.888], [6.925, 8.85, 13.9], [9.404, 6.082, 17.129], [0.443, 8.486, 12.488], [3.674, 4.361, 14.326], [1.48, 1.005, 18.174], [3.706, 5.86, 17.641], [9.275, 3.655, 11.143], [6.764, 6.318, 11.52], [5.362, 2.624, 14.265], [10.337, 7.072, 15.301], [1.665, 0.547, 14.509], [8.473, 0.968, 15.539], [7.1, 2.655, 17.624], [1.798, 8.785, 15.558], [7.921, 7.992, 15.524], [7.328, 3.274, 15.123], [4.848, 10.417, 16.353], [9.692, 2.707, 16.647], [9.004, 4.141, 18.67]]}, "structure_after_r2SCAN": {"cell_angstrom": [10.5, 10.5, 29.0], "elements": "O Si O O Si O O O Si O O O Si Si O O Si O O Si Si Si O O O O O O O Si Si O O Si O Si Si O Si O O O O O O O Si O O Si O Si O Si O Si O O O Si O O O Si O O Si Si O O O O O O Hf O O Hf O Hf O Hf O O Hf O O O O O O Hf O O Hf Hf O O Hf O Hf O O O O O O Hf Hf Hf O Hf O Hf Hf O Hf O O O O Hf O O O Hf Hf O O Hf O O O Hf O O Hf O O O Hf O O O Lu Lu O O O O O O Lu La La La La O O O O Lu O O", "tags": "11101001111001111000000001101101110011010000100011111010011010010000101122212222121121212211212111112211211111222112112211221221122212111222122111111111111111111111", "positions_angstrom": [[3.138, 8.915, 11.813], [9.392, 8.727, 12.11], [5.827, 5.97, 9.203], [5.727, 4.44, 7.288], [4.694, 8.711, 11.352], [9.86, 3.636, 5.888], [4.069, 10.345, 7.627], [7.363, 7.568, 10.043], [5.604, 2.555, 17.555], [7.086, 4.019, 9.79], [5.603, 10.084, 11.258], [3.89, 1.062, 5.284], [5.192, 7.603, 6.072], [5.844, 1.136, 10.842], [0.818, 4.88, 10.01], [3.186, 5.832, 9.217], [1.563, 6.12, 9.279], [2.062, 2.992, 5.637], [9.553, 6.292, 6.046], [6.739, 4.906, 8.445], [4.602, 10.347, 6.081], [10.162, 10.208, 6.514], [0.714, 2.523, 7.824], [4.682, 3.587, 5.2], [3.867, 2.398, 7.543], [8.528, 7.366, 12.465], [3.657, 10.344, 19.806], [0.279, 1.008, 5.717], [8.79, 2.105, 9.017], [8.381, 8.536, 9.349], [3.622, 2.554, 5.923], [1.428, 7.499, 10.15], [5.073, 1.066, 17.856], [0.237, 3.415, 14.068], [6.201, 0.14, 6.249], [4.479, 6.776, 8.916], [1.859, 7.886, 11.684], [0.526, 2.032, 10.268], [4.22, 1.172, 8.569], [3.145, 1.03, 9.759], [7.399, 4.626, 5.312], [4.439, 8.884, 5.374], [8.222, 4.952, 7.759], [5.248, 6.187, 5.277], [5.674, 1.343, 9.241], [1.017, 6.368, 7.753], [5.783, 4.693, 5.695], [9.318, 7.638, 8.382], [2.326, 6.534, 12.41], [0.516, 3.567, 10.995], [2.233, 1.012, 12.334], [3.019, 1.763, 11.219], [8.833, 9.767, 13.206], [8.778, 4.847, 6.212], [7.267, 1.827, 11.221], [7.301, 9.563, 6.752], [8.658, 9.953, 5.973], [2.587, 3.331, 11.019], [5.146, 5.022, 11.859], [10.303, 7.266, 7.137], [4.664, 1.94, 11.644], [10.142, 0.188, 8.068], [4.367, 7.405, 7.442], [8.16, 2.874, 10.293], [7.586, 9.566, 8.354], [0.325, 8.695, 6.484], [10.347, 1.604, 8.835], [0.586, 2.57, 6.209], [0.849, 3.946, 12.579], [6.732, 8.081, 6.349], [9.243, 9.242, 10.556], [4.532, 8.031, 9.906], [8.924, 9.18, 21.418], [5.424, 6.458, 21.617], [1.925, 7.932, 23.003], [5.183, 8.082, 15.618], [3.666, 1.536, 23.426], [0.171, 0.095, 21.896], [5.417, 3.928, 21.42], [0.171, 5.344, 21.904], [8.433, 7.935, 18.445], [5.426, 7.931, 23.007], [3.696, 5.507, 19.822], [6.881, 5.631, 17.187], [7.172, 0.094, 21.904], [9.504, 10.186, 16.877], [7.17, 1.533, 23.432], [3.695, 9.31, 17.49], [0.174, 9.227, 23.37], [1.922, 6.457, 21.615], [0.213, 9.859, 19.615], [8.939, 9.98, 18.732], [1.921, 1.208, 21.611], [9.428, 1.56, 19.021], [8.918, 2.68, 23.008], [3.213, 7.64, 16.374], [5.585, 7.789, 12.342], [5.604, 7.648, 18.684], [5.449, 9.702, 19.105], [1.536, 3.141, 15.048], [1.918, 2.679, 23.004], [7.177, 9.227, 23.38], [1.922, 7.645, 18.146], [2.029, 6.047, 15.591], [3.674, 6.788, 23.426], [1.714, 4.042, 17.79], [7.276, 5.356, 19.793], [2.05, 9.743, 18.817], [6.947, 7.706, 16.918], [2.913, 4.296, 16.015], [0.17, 1.533, 23.428], [3.672, 5.344, 21.902], [8.923, 6.458, 21.616], [3.296, 4.828, 12.284], [8.436, 4.202, 16.3], [8.921, 1.21, 21.614], [0.328, 2.427, 17.937], [5.622, 3.514, 18.844], [3.676, 9.23, 23.378], [0.175, 6.785, 23.431], [10.16, 1.933, 13.799], [2.044, 5.761, 18.853], [5.429, 9.178, 21.422], [5.422, 1.206, 21.618], [4.699, 3.224, 16.364], [8.925, 7.931, 23.004], [7.171, 5.343, 21.905], [6.686, 9.661, 17.349], [0.247, 5.729, 19.731], [3.671, 0.094, 21.901], [7.162, 3.976, 23.381], [1.928, 9.179, 21.417], [9.821, 4.656, 14.614], [5.418, 2.682, 23.006], [7.156, 0.162, 19.733], [3.792, 1.044, 14.846], [5.461, 5.586, 18.831], [8.912, 3.93, 21.423], [7.176, 6.784, 23.432], [1.918, 3.928, 21.421], [8.988, 6.029, 18.882], [0.164, 3.976, 23.377], [3.667, 3.979, 23.378], [6.414, 0.212, 14.461], [7.813, 2.847, 19.584], [6.94, 8.763, 13.776], [9.521, 6.001, 16.886], [0.515, 8.48, 12.416], [3.711, 4.273, 14.083], [1.582, 0.9, 17.743], [3.842, 5.774, 17.314], [9.304, 3.666, 11.102], [6.887, 6.216, 11.474], [5.435, 2.598, 14.056], [10.436, 7.043, 15.078], [1.7, 0.519, 14.497], [8.538, 0.94, 15.237], [7.214, 2.484, 17.224], [1.903, 8.696, 15.293], [8.036, 7.836, 15.272], [7.42, 3.32, 14.78], [4.97, 10.316, 16.07], [9.784, 2.642, 16.335], [9.08, 4.026, 18.365]]}, "run_times": ["melt and quench of 2 cells with the learned potential PET-MAD, 64 runs (164 atoms): 2,017 to 5,329 s each on 4 vCPUs (AMD EPYC, Intel Xeon).", "r²SCAN relaxation, 128 runs (164 atoms): 129 to 757 s each on 16 vCPUs (AMD EPYC, Intel Xeon).", "HSE06 single point, 4 runs (164 atoms): 446 to 732 s each on 16 vCPUs (AMD EPYC, Intel Xeon)."]}